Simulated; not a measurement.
{"formula": "MgTaRhIr", "space_group": "I-4m2", "property": "plasma frequency and Fermi velocity", "method": {"name": "r²SCAN", "program": "The DFT code and BoltzTraP2 26.3.1", "known_error": "In our tests on 28 metals, its plasma frequencies missed the measured ones by 13% in the median and were mostly too high, most of all in the magnets Fe and FeSn, at 1.7 and 2.6 times the measured."}, "notes": ["BoltzTraP2 interpolated the bands from 2041 irreducible k-points. The sums over the Fermi surface are at 300 K, without spin–orbit coupling. The plasma frequency is Drude's, unscreened. All electrons are taken to have one mean free path λ, which isn't calculated. Correlations that make electrons heavier are left out."], "caution": "Some of these results are doubtful; see the notes after them.", "structure": {"cell": {"a": 4.239, "c": 6.81}, "sites": [["Mg", "2a", 0, 0, 0], ["Ta", "2b", 0, 0, 0.5], ["Rh", "2c", 0, 0.5, 0.25], ["Ir", "2d", 0, 0.5, 0.75]], "relaxed_in": "r²SCAN", "starting_structure": "a calculated one from the Open Quantum Materials Database"}, "values": {"plasma_frequency_eV": 4.64, "rms_fermi_velocity_1e5_m_per_s": 6.88, "resistivity_times_mean_free_path_1e-16_ohm_m2": 15.9, "lowest_plasma_frequency_eV": 1.55, "highest_plasma_frequency_eV": 7.72, "resistivity_times_mean_free_path_along_best_axis_1e-16_ohm_m2": 5.87, "resistivity_times_mean_free_path_along_worst_axis_1e-16_ohm_m2": 112}, "ground_state": {"method": "r²SCAN", "program": "dft", "energy_above_hull_meV_per_atom": 3, "magnetic_order": "none"}, "notes_on_the_results": {"notes": ["The plasma frequency is 1.55 eV in the ab plane and 7.72 along c, with a root mean square of 4.64. On their own k-mesh, these sums have 0.27 states per eV and atom at the Fermi level.", "The resistivity times λ is 112 × 10⁻¹⁶ Ω m² in the ab plane and 5.87 along c, with a harmonic mean of 15.9.", "Its free electrons move almost only along one direction. Such a metal often opens a gap by a Peierls distortion, which needs a larger cell or less symmetry than the relaxation allows."]}, "run_times": {"this_property": ["r²SCAN single point with band energies, 6 runs (4 atoms, 9×9×9 k-mesh): from 9 s (bands at 114 k-points) to 21 s (bands at 320 k-points) on 4 vCPUs (AMD EPYC), summing to 98 s.", "r²SCAN single point with band energies (4 atoms, 9×9×9 k-mesh, bands at 2,041 k-points): 15 s on 16 vCPUs (AMD EPYC).", "BoltzTraP2, band interpolation and Boltzmann transport, 4 runs (4 atoms, 5 bands): from 7 s (114 irreducible k-points) to 28 s (2,041 irreducible k-points) on 4 vCPUs (Intel Xeon), summing to 57 s.", "Together these used 14 vCPU-minutes."]}}